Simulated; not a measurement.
{"formula": "CeRePO", "space_group": "P4/nmm", "property": "magnetic ground state among collinear orders", "method": {"name": "r²SCAN", "program": "dft", "known_error": "On compounds of Ce, Yb and the actinides in our tests, it told rightly whether a magnet has a net moment or is an antiferromagnet in 29 of 41, and gave moments to 30 of 43 that have no magnetic order. Its competing phases and elements may have used any of our builds. Put on one zero, their energies agreed within 0.13 meV per atom in nine of ten, but about one magnetic run in fifty ended in another state."}, "notes": ["The moments are spins alone, and a site's is that within a sphere whose radius is about 0.4 of its atom's shortest bond.", "The values with spin–orbit coupling rest on a further run, with no atom moved and the spins started along c. All the others leave it out. A small change in Ce's spin doesn't show that the coupling matters little.", "The polarisation is averaged over about 0.1 eV.", "r²SCAN leaves the 4f electron of trivalent Ce at the Fermi level, which can make an insulator a metal. A partly filled 4f shell has several states in r²SCAN, and a calculation can end in one that is up to 0.1 eV per atom above the lowest.", "r²SCAN can give a metal moments that are too large, or that the real one lacks, and can choose the wrong order.", "The moment on Ce is the spin alone, without the orbital moment, which opposes the spin and is usually larger."], "caution": "Some of these results are doubtful; see the notes after them.", "structure": {"origin_choice": 2, "cell": {"a": 3.965, "c": 8.379}, "sites": [["Ce", "2c", 0.25, 0.25, 0.3528], ["Re", "2a", 0.75, 0.25, 0], ["P", "2c", 0.25, 0.25, 0.842], ["O", "2b", 0.75, 0.25, 0.5]], "relaxed_in": "r²SCAN", "starting_structure": "a calculated one from the Alexandria database"}, "values": {"magnetic_order": "ferromagnetic", "kind_of_order_is_decided_in_this_method": true, "net_moment_μB_per_formula_unit": 0.64, "magnetisation_T": 0.11, "site_moments_μB": {"Ce": 0.61, "Re": -0.04}, "spin_polarisation_at_fermi_level_percent": 65, "with_spin_orbit": {"sizes_of_spin_moments_μB": {"Ce": 0.58}, "net_spin_moment_μB_per_formula_unit": 0.66}, "without_it_on_the_same_k_points": {"sizes_of_spin_moments_μB": {"Ce": 0.62}, "net_spin_moment_μB_per_formula_unit": 0.72}, "list_of_orders": [{"order": "parallel spins", "energy_meV_per_magnetic_atom": 0}, {"order": "spins opposed in all of the Ce–Ce pairs at 3.73 Å, none at 3.96 Å and none at 6.54 Å", "energy_meV_per_magnetic_atom": 9.0}, {"order": "spins opposed in 1/4 of the Ce–Ce pairs at 3.73 Å, half at 3.96 Å and 1/4 at 6.54 Å", "energy_meV_per_magnetic_atom": 12.5}, {"order": "spins opposed in half of the Ce–Ce pairs at 3.73 Å, all at 3.96 Å and half at 6.54 Å", "energy_meV_per_magnetic_atom": 16.8}]}, "ground_state": {"method": "r²SCAN", "program": "dft", "energy_above_hull_meV_per_atom": 26}, "notes_on_the_results": {"notes": ["By their coarse meshes of k-points, the list's energies can be several meV off.", "This is the lowest state found from eight collinear starts. The list's distances and energies, per Ce, are from rougher runs with fewer k-points, on the structure relaxed from parallel spins. With the two compared states relaxed and with the full k-points, the best other state lies 8.3 meV per Ce higher. The list leaves out further states, from +21 up."]}}